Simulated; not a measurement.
{"formula": "CsI4", "space_group": "P2_1/c", "property": "refractive index and optical absorption", "method": {"name": "r²SCAN+rVV10 by independent particles, moved to HSE06's gap, without excitons, local fields, phonons or spin–orbit coupling", "program": "dft", "known_error": "In our tests on 54 crystals with direct gaps over 1.2 eV, it missed the refractive index measured below the gap by 3% on average, while Abbe numbers were about a quarter too high, and absorption near the edge was often only half the measured."}, "notes": ["Local fields, which are strong in a molecule or a molecular ion, would lower the index most along its bonds, and can halve the birefringence. If p, d or f levels of I form a band edge, spin–orbit coupling mixes them, which can brighten a weak or forbidden transition, though not one that parity forbids, and can shrink the spread between polarisations.", "The onsets share the error of HSE06's gap. In our tests on 150 semiconductors to which it gave 1 to 4 eV, HSE06 missed the measured gap by 0.3 eV on average, and was up to about 1 eV too narrow in ionic ones.", "Coordinates of k are in the reciprocal axes of the conventional cell.", "The remaining notes are on the crystal's structure and ground state.", "The gap of a halide in r²SCAN+rVV10 is typically 25 to 35% too narrow, by our tests.", "With spin–orbit coupling a gap in r²SCAN+rVV10 is usually too narrow, so it needn't be nearer the real one than the gap without."], "caution": "Some of these results are doubtful; see the notes after them.", "structure": {"cell": {"a": 10.138, "b": 8.904, "c": 11.125, "beta": 114.7}, "sites": [["Cs", "4e", 0.2244, 0.125, 0.3103], ["I", "4e", 0.0487, 0.6459, 0.9936], ["I", "4e", 0.172, 0.5175, 0.4547], ["I", "4e", 0.3815, 0.7097, 0.3928], ["I", "4e", 0.4409, 0.0963, 0.6833]], "relaxed_in": "r²SCAN+rVV10", "starting_structure": "a calculated one from the Materials Project"}, "values": {"refractive_index_at_long_wavelengths": 2.43, "electronic_permittivity": 5.91, "refractive_index_at_589_nm": 2.91, "refractive_index_at_589_nm_by_polarisation": {"at 43° from c": 1.86, "at 18° from a": 3.25, "along b": 3.36}, "birefringence_at_long_wavelengths": 0.911, "birefringence_at_589_nm": 1.503, "abbe_number": null, "onset_of_direct_absorption_at_1_per_μm_eV": 2.53, "onset_above_band_gap_eV": 0.05, "onset_of_direct_absorption_at_10_per_μm_eV": 2.63, "direct_absorption_at_589_nm_per_μm": 0, "efficiency_of_an_ideal_solar_cell_0.5_μm_thick_by_direct_absorption_percent": 11.8}, "ground_state": {"method": "r²SCAN+rVV10", "program": "dft", "energy_above_hull_meV_per_atom": 0, "magnetic_order": "none"}, "notes_on_the_results": {"notes": ["Every transition is moved up by 0.59 eV, which makes the least direct gap 2.51 eV, as in HSE06. The band gap in HSE06 is 2.47 eV, and without phonons nothing is absorbed between the two.", "The transition across r²SCAN+rVV10's least direct gap, at a point near k = (0, 0.33, 0), is weak: its Kane energy 2|p|²/m is 0.12 eV, as a mean over polarisations. That is summed over the 2 transitions within about 0.03 eV of the lowest. The first transition at that point whose mean Kane energy is 1 eV or more lies 0.10 eV higher.", "Some polarisation reaches 1 per μm at 2.51 eV, and at 2.61 eV all of them do, a spread of 0.10 eV. The first polarisation lies along b and the last at 46° from c, 90° apart.", "Up to 10 eV, the mean ε₂, smoothed by 0.1 eV, has peaks of 16 at 3.2 eV and 5.0 at 7.8 eV.", "The mean index rises by 0.9697 from 656 to 486 nm, for an Abbe number of 2.0, which doesn't count, since the crystal absorbs at or near those wavelengths.", "Sunlight (AM1.5G) offers 6.5 mA/cm² above the band gap of 2.47 eV, of which a film 500 nm thick on a mirror, with no reflection at its front, absorbs 5.9. With only the radiative loss of a perfect absorber with that gap, a film's efficiency would be 11.8%.", "Spin–orbit coupling, which is left out, narrows the least direct gap by 0.19 eV, and may move the onsets by as much.", "The remaining notes are on the crystal's structure and ground state.", "The ground state's band edges weren't searched for again with spin–orbit coupling, so its gap with that may be too wide."]}, "run_times": {"this_property": ["HSE06 single point with band energies (20 atoms, 12 k-points, bands at 8 k-points): 80 s on 32 vCPUs (Intel Xeon).", "r²SCAN+rVV10 single point with independent-particle optics (20 atoms, 24 k-points, 12-point k-mesh for the optics, 303 bands, k·p interpolation between the k-points): 52 s on 16 vCPUs (AMD EPYC).", "r²SCAN+rVV10 single point with independent-particle optics (20 atoms, 24 k-points, 1 k-point for the optics, 47 empty bands): 54 s on 16 vCPUs (AMD EPYC).", "Together these used 71 vCPU-minutes."]}}